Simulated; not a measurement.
{"formula": "Mg4PdSn2", "space_group": "Cmmm", "property": "Mössbauer parameters", "of": {"nucleus": "119Sn"}, "method": {"name": "r²SCAN", "program": "dft", "known_error": "In our tests its isomer shifts missed 27 measured ones by 0.12 mm/s on average, and its splittings were typically a quarter off, and too large for tin(II)."}, "notes": ["The parameters are for atoms at rest. Velocities are for the γ ray of 23.87 keV. The splitting has the sign of eQVzz, for the excited level's tabulated quadrupole moment Q of −132 mb (Stone, IAEA, INDC(NDS)-0833, 2021).", "The isomer shift is against CaSnO₃ or SnO₂, from the density at the nucleus by a straight line that is fitted to the measured shifts of 27 sites. How well it ranks similar crystals hasn't been tested.", "Spin–orbit coupling is left out, which can move the gradients at and beside Sn. In our tests it moved some heavy elements' by next to nothing, and Bi's in Bi₂Se₃ by over half."], "values": {"sites": {"Sn": {"isomer_shift_mm_per_s": 2.24, "quadrupole_splitting_mm_per_s": 1.36, "Vzz_1e21_V_per_m2": -16.0, "asymmetry": 0.34, "Vzz_axis": "along b"}}}, "structure": {"cell": {"a": 8.134, "b": 8.368, "c": 4.455}, "sites": [["Mg", "4e", 0.25, 0.25, 0], ["Mg", "4j", 0, 0.2105, 0.5], ["Pd", "2a", 0, 0, 0], ["Sn", "4h", 0.2851, 0, 0.5]], "relaxed_in": "r²SCAN", "starting_structure": "a calculated one from the Alexandria database"}, "ground_state": {"method": "r²SCAN", "program": "dft", "energy_above_hull_meV_per_atom": 138, "magnetic_order": "none"}, "notes_on_the_results": {"notes": ["By Löwdin's projections, Sn's valence shell holds 1.78 s and 3.73 p electrons, of which the p orbital along the axis of Vzz holds 1.43 electrons, and the two across it 1.15 each on average. These counts move charge from anions to cations, so they compare only between sites with like neighbours, and to about 0.03 electron. In our tests such counts followed large changes of a gradient, but not always those of about 10%. In a few test crystals an s electron was worth about +3.6 mm/s of shift, and a p electron −0.4."]}, "run_times": {"this_property": ["r²SCAN single point with electric field gradients, 2 runs (7 atoms): 18 s (1,296 k-points) and 20 s (2,548 k-points) on 16 vCPUs (Intel Xeon).", "r²SCAN single point (7 atoms, 600 k-points): 30 s on 4 vCPUs (Intel Xeon).", "Together these used 12 vCPU-minutes."]}}